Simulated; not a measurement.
{"formula": "Rb2ZnCo3F12", "space_group": "P-1", "property": "relaxed structure and formation energy", "method": {"name": "r²SCAN+U (U = 2.3 eV on Co)", "program": "dft", "known_error": "On oxides and halides with a U in our tests, it missed measured formation enthalpies by 0.03 eV per atom and volumes by 1% on average. Its competing phases and elements may have used any of our builds. Put on one zero, their energies agreed within 0.13 meV per atom in nine of ten, but about one magnetic run in fifty ended in another state."}, "notes": ["A learned potential took the relaxation's first steps, and DFT finished it. No distortion of lower symmetry was looked for, except any that an order of spins or orbitals brings, so the crystal may be unstable against one.", "The hull is built from a list of measured and predicted phases of these elements, in the same method. Most of those were relaxed by a learned potential and then loosely by DFT, which in a few left the potential's cell as it was.", "The energies of the metals with a U, and of O₂, F₂ and Cl₂, each have a shift that is fitted to measured formation enthalpies.", "In our tests on fluorides of Cr and Co, the method favoured the metal's higher valence by about 0.2 eV per metal atom, which bears on the energy above the hull.", "A label such as Co1 counts that element's sites, in the structure's order.", "The crystal's structure is within 0.1 Å of space group C2/m.", "The formation energy is relative to bcc Rb, hcp Zn, Co's fitted energy and F₂'s fitted energy.", "In our tests on five chlorides and bromides, the gap in r²SCAN with a U was up to 1.5 eV too narrow. We have tested no fluoride, whose gap may be several eV too narrow.", "r²SCAN+U can choose the wrong magnetic order, or give one to a crystal that really has none.", "With a U, an order of the d orbitals can distort a crystal far more than it really does."], "caution": "Some of these results are doubtful; see the notes after them.", "values": {"formation_energy_eV_per_atom": -2.502, "energy_above_hull_meV_per_atom": 17, "band_gap_eV": 0.64, "gap_is_direct": true, "least_direct_gap_eV": 0.64, "density_g_per_cm3": 3.93, "volume_Å3_per_atom": 15.07, "magnetic_order": "ferrimagnetic", "kind_of_order_is_decided_in_this_method": false, "net_moment_μB_per_formula_unit": 3.0, "dimensions_of_bonding": 3, "is_polar": false, "nearest_neighbours_Å": {"Co–F": 1.87, "Zn–F": 1.96, "Rb–F": 2.96}, "neighbours": {"Rb": "6 F at 2.96 to 3.28 Å [3 more F at 3.55 to 3.64 Å]", "Zn": "6 F (2 at 1.96, 2 at 2.02 and 2 at 2.06 Å) [ZnF₆ octahedron, angles 84 to 96°]", "Co1 and Co3": "6 F at 1.87 to 1.95 Å [CoF₆ octahedron, angles 86 to 94°]", "Co2": "6 F (2 at 1.99, 2 at 2.03 and 2 at 2.04 Å) [CoF₆ octahedron, angles 85 to 95°]", "F1, F4 and F5": "1 Co at 1.87 to 1.99 Å, 1 Zn at 1.96 to 2.06 Å (Co–F–Zn 132 to 135°) and 1 Rb at 2.96 to 3.12 Å", "F2, F3 and F6": "2 Co at 1.87 to 2.04 Å (135 to 140° apart) and 1 Rb at 3.10 to 3.28 Å"}, "shortest_distances_of_other_pairs_Å": {"Zn–Co": 3.61, "Co–Co": 3.63}, "lowest_mixture_of_other_formulas": [{"formula": "RbCoF4", "space_group": "Pbcm", "share_of_atoms": 0.667, "formation_energy_eV_per_atom": -2.536, "structure_is_by_analogy": true}, {"formula": "CoF2", "space_group": "P4_2/mnm", "share_of_atoms": 0.167, "formation_energy_eV_per_atom": -2.363, "structure_is_from": "the Materials Project"}, {"formula": "ZnF2", "space_group": "P4_2/mnm", "share_of_atoms": 0.167, "formation_energy_eV_per_atom": -2.605, "structure_is_from": "the Materials Project"}], "energy_above_that_mixture_meV_per_atom": 17}, "structure": {"cell": {"a": 7.214, "b": 7.246, "c": 7.255, "alpha": 90.07, "beta": 119.75, "gamma": 119.45}, "sites": [["Rb", "2i", 0.2508, 0.3652, 0.6322], ["Zn", "1a", 0, 0, 0], ["Co", "1c", 0, 0.5, 0], ["Co", "1d", 0.5, 0, 0], ["Co", "1f", 0.5, 0, 0.5], ["F", "2i", 0.1455, 0.3355, 0.0781], ["F", "2i", 0.2378, 0.669, 0.9201], ["F", "2i", 0.2447, 0.6861, 0.3144], ["F", "2i", 0.2476, 0.0781, 0.9215], ["F", "2i", 0.2673, 0.0839, 0.3307], ["F", "2i", 0.3588, 0.9347, 0.6681]], "relaxed_in": "r²SCAN+U (U = 2.3 eV on Co)", "before_relaxation": {"source": "a calculated one from the Alexandria database", "space_group": "R-3m", "cell": {"a": 7.326, "c": 17.798}, "sites": [["Rb", "6c", 0, 0, 0.377], ["Zn", "3a", 0, 0, 0], ["Co", "9d", 0.5, 0, 0.5], ["F", "18h", 0.1306, 0.8694, 0.1858], ["F", "18h", 0.1365, 0.8635, 0.9395]]}}, "notes_on_the_results": {"notes": ["The crystal's relaxation began in space group R-3m with 18 atoms in the primitive cell, and didn't keep that symmetry.", "Through its 6 F, Zn shares corners with 6 Co. Through its 6 F, each Co shares corners with 2 Zn and 4 Co (Co–F–Co 135 to 140°). That count leaves out Rb.", "No other structure of this formula was found to lie lower.", "The magnetic order is undecided, since most of the net moment is that of Co spins, alone or in chains or layers, on which the other spins' couplings largely cancel, and no order was obtained that differs only in that these alternate.", "Occupations of the d shells' natural orbitals, out of 1 for each spin, with U = 2.3 eV on Co: Co2, majority 1.00 × 4, 0.98 and minority 1.00, 0.98, 0.10, 0.08, 0.04; Co1, majority 1.00 × 3, 0.99 × 2 and minority 1.00, 0.30, 0.22, 0.12, 0.10; Co3, majority 1.00 × 3, 0.99 × 2 and minority 1.00, 0.31, 0.22, 0.11, 0.10.", "The electrons with a U may settle in several states, and this is the lowest that a search found in this cell. The orbitals with a U have less symmetry than the starting structure, and the atoms were free to follow.", "The band gap is direct, at the zone-boundary point k = (0, 0.5, 0). Both edges of the gap belong to the minority spin. The conduction bands are as low at the zone-boundary point k = (0, 0.5, −0.5), to within 0.01 eV. Here k is in the reciprocal axes of the conventional cell."]}, "run_times": {"relaxation_and_ground_state": ["The learned potential PET-OMat, first guess at the structure, which DFT may not use (18 atoms): 10 s on 4 vCPUs (AMD EPYC).", "r²SCAN+U single point, 2 runs (18 atoms, 50 k-points, spin-polarised): 57 s to 1.9 min each on 4 vCPUs (Intel Xeon).", "r²SCAN+U search for the lowest filling of the orbitals, 4 runs (18 atoms, spin-polarised, light settings): from 1.9 min (12 k-points) to 17 min (2×2×2 k-mesh) on 4 vCPUs (Intel Xeon), summing to 33 min.", "r²SCAN+U relaxation, 8 runs (spin-polarised): from 26 s (18 atoms, 5×5×5 k-mesh, 2 steps) to 3.1 min (36 atoms, 32 k-points, 14 steps) on 16 vCPUs (Intel Xeon), summing to 14 min.", "r²SCAN+U single point, 9 runs (18 atoms): from 17 s (48 k-points, light settings) to 54 s (48 k-points, spin-polarised) on 4 vCPUs (Intel Xeon), summing to 5.1 min.", "r²SCAN+U single point, 12 runs (spin-polarised): from 13 s (36 atoms, 24 k-points, light settings) to 75 s (36 atoms, 72 k-points) on 16 vCPUs (Intel Xeon), summing to 5.8 min.", "r²SCAN+U single point with band energies, 2 runs (18 atoms, 144 k-points, spin-polarised): 30 s (bands at 30 k-points) and 62 s (bands at 246 k-points) on 16 vCPUs (Intel Xeon).", "Together these used 8.6 vCPU-hours."]}}